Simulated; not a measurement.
{"formula": "SrCuAl3", "space_group": "I4mm", "property": "relaxed structure and formation energy", "method": {"name": "r²SCAN", "program": "dft", "known_error": "On alloys and other crystals with few anions or none in our tests, it missed measured formation enthalpies by 0.05 eV per atom and volumes by 1.5% on average."}, "notes": ["A learned potential took the relaxation's first steps, and DFT finished it. No distortion of lower symmetry was looked for, except any that an order of spins or orbitals brings, so the crystal may be unstable against one.", "The hull is built from a list of measured and predicted phases of these elements, in the same method. Most of those were relaxed by a learned potential and then loosely by DFT, which in a few left the potential's cell as it was.", "In our tests the cohesive energies of 22 transition metals missed by 0.4 eV per atom on average, and a compound carries its elements' errors in proportion.", "The states at the Fermi level are averaged over about 0.1 eV.", "A label such as Al1 counts that element's sites, in the structure's order.", "The formation energy is relative to fcc Sr (ferromagnetic in r²SCAN, unlike the real metal; the moments lower it by about 8 meV per atom), fcc Cu and fcc Al.", "Our list of phases has no other structure of this formula, so none was compared."], "structure": {"cell": {"a": 4.273, "c": 11.083}, "sites": [["Sr", "2a", 0, 0, 0], ["Cu", "2a", 0, 0, 0.3799], ["Al", "2a", 0, 0, 0.6074], ["Al", "4b", 0, 0.5, 0.2588]], "relaxed_in": "r²SCAN", "before_relaxation": {"source": "a calculated one from the Alexandria database", "space_group": "I4mm", "cell": {"a": 4.305, "c": 11.07}, "sites": [["Sr", "2a", 0, 0, 0], ["Cu", "2a", 0, 0, 0.3777], ["Al", "2a", 0, 0, 0.606], ["Al", "4b", 0, 0.5, 0.2566]]}}, "values": {"formation_energy_eV_per_atom": -0.3, "energy_above_hull_meV_per_atom": 22, "cohesive_energy_eV_per_atom": 3.59, "band_gap_eV": 0.0, "states_at_fermi_level_per_eV_per_atom": 0.34, "unenhanced_sommerfeld_coefficient_mJ_per_K2_per_mol_of_atoms": 0.81, "density_g_per_cm3": 3.81, "volume_Å3_per_atom": 20.23, "magnetic_order": "none", "dimensions_of_bonding": 3, "is_polar": true, "nearest_neighbours_Å": {"Cu–Al": 2.52, "Sr–Al": 3.25}, "neighbours": {"Sr": "12 Al (4 at 3.25, 4 at 3.42 and 4 at 3.58 Å) and 4 Cu at 3.30 Å", "Cu": "5 Al at 2.52 Å and 4 Sr at 3.30 Å", "Al1": "1 Cu at 2.52 Å, 4 Al at 2.72 Å and 4 Sr at 3.25 Å", "Al2": "2 Cu at 2.52 Å, 6 Al (2 at 2.72 and 4 at 3.02 Å) and 4 Sr (2 at 3.42 and 2 at 3.58 Å) [distorted cuboctahedron]"}, "lowest_mixture_of_other_formulas": [{"formula": "SrCu2Al5", "space_group": "Immm", "share_of_atoms": 0.4, "formation_energy_eV_per_atom": -0.324, "structure_is_from": "Alexandria"}, {"formula": "SrAl2", "space_group": "Imma", "share_of_atoms": 0.3, "formation_energy_eV_per_atom": -0.3, "structure_is_from": "the Materials Project"}, {"formula": "SrCu2Al3", "space_group": "Cmcm", "share_of_atoms": 0.3, "formation_energy_eV_per_atom": -0.341, "structure_is_from": "OQMD"}], "energy_above_that_mixture_meV_per_atom": 22}, "notes_on_the_results": {"notes": ["The relaxed crystal is itself among the listed phases, one built by analogy with a form of SrAgAl₃.", "No moments survive from a start with parallel spins."]}, "run_times": {"relaxation_and_ground_state": ["The learned potential PET-MAD, first guess at the structure, which DFT may not use (5 atoms): 14 s on 4 vCPUs (AMD EPYC).", "r²SCAN single point, 4 runs (5 atoms): from 6 s (400 k-points, light settings) to 23 s (128 k-points, spin-polarised) on 4 vCPUs, summing to 49 s.", "r²SCAN relaxation (5 atoms, 400 k-points, 5 steps): 22 s on 4 vCPUs (AMD EPYC).", "r²SCAN single point with band energies (5 atoms, 512 k-points, bands at 199 k-points): 14 s on 4 vCPUs (AMD EPYC).", "Together these used 6.6 vCPU-minutes."]}}